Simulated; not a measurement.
{"formula": "C28H32B2N8O2S4U", "space_group": "P-1", "property": "effective masses", "method": {"name": "r²SCAN+rVV10 without spin–orbit coupling or phonons, as the bare bands' conductivity masses, averaged over each edge's carriers at 300 K", "program": "The DFT code and BoltzTraP2 26.3.1"}, "notes": ["A carrier's mass is the harmonic mean over directions.", "The distance to the next band is the least at one k-point, among the states within 0.1 eV of the edge.", "A density-of-states mass gives the effective density of states at 300 K, and can lie under the conductivity mass where a band isn't parabolic.", "Values are capped at 50 mₑ. A heavier mass is only rough, and the interpolation's noise can make it far too light.", "In reality an actinide's 5f bands are much changed by spin–orbit coupling and by correlation, which are left out, so the figures for any edge that is made of them are only a rough guide.", "Coordinates of k are in the reciprocal axes of the conventional cell.", "The remaining notes are on the crystal's structure and ground state.", "With spin–orbit coupling a gap in r²SCAN+rVV10 is usually too narrow, so it needn't be nearer the real one than the gap without."], "caution": "The crystal's structure or ground state is in some doubt; see the notes after the results.", "structure": {"cell": {"a": 7.455, "b": 8.505, "c": 13.089, "alpha": 83.58, "beta": 79.43, "gamma": 79.69}, "sites": [["N", "2i", 0.1146, 0.9873, 0.3004], ["N", "2i", 0.1586, 0.8669, 0.7015], ["N", "2i", 0.2824, 0.5361, 0.9769], ["N", "2i", 0.3272, 0.6614, 0.8213], ["H", "2i", 0.1217, 0.6808, 0.6133], ["H", "2i", 0.1184, 0.5577, 0.1246], ["H", "2i", 0.1372, 0.5637, 0.4447], ["H", "2i", 0.1406, 0.3999, 0.615], ["H", "2i", 0.2249, 0.1368, 0.3871], ["H", "2i", 0.2408, 0.3121, 0.934], ["H", "2i", 0.248, 0.786, 0.2258], ["H", "2i", 0.2723, 0.373, 0.1069], ["H", "2i", 0.2977, 0.7918, 0.3535], ["H", "2i", 0.296, 0.469, 0.736], ["H", "2i", 0.3589, 0.5517, 0.1199], ["H", "2i", 0.3644, 0.4832, 0.2918], ["H", "2i", 0.3955, 0.9172, 0.2471], ["H", "2i", 0.3853, 0.1662, 0.6305], ["H", "2i", 0.3785, 0.9086, 0.5217], ["H", "2i", 0.4178, 0.8972, 0.7582], ["U", "1a", 0, 0, 0], ["B", "2i", 0.3548, 0.7928, 0.7285], ["C", "2i", 0.049, 1.0029, 0.7333], ["C", "2i", 0.0608, 0.7913, 0.6476], ["C", "2i", 0.1088, 0.1189, 0.3539], ["C", "2i", 0.2426, 0.4591, 0.4523], ["C", "2i", 0.2453, 0.3692, 0.5477], ["C", "2i", 0.2563, 0.5024, 0.0894], ["C", "2i", 0.2742, 0.8623, 0.2809], ["C", "2i", 0.2663, 0.4316, 0.9075], ["C", "2i", 0.2934, 0.5101, 0.8112], ["C", "2i", 0.3192, 0.6764, 0.9239], ["C", "2i", 0.3733, 0.4136, 0.3659], ["C", "2i", 0.3832, 0.2372, 0.5564], ["C", "2i", 0.4845, 0.8045, 0.53], ["C", "2i", 0.4877, 0.7202, 0.6282], ["O", "2i", 0.079, 0.1567, 0.0512], ["S", "2i", 0.1015, 0.1434, 0.8032], ["S", "2i", 0.3563, 0.8375, 0.9812]], "relaxed_in": "r²SCAN+rVV10", "starting_structure": "a measured one from the Crystallography Open Database"}, "values": {"electron_mass_mₑ": "over 50", "electron_masses_by_direction_mₑ": {"at 11° from the normal to the bc plane": "over 50", "at 6° from b": "over 50", "normal to the ab plane": "over 50"}, "electron_density_of_states_mass_mₑ": 24, "effective_density_of_conduction_states_at_300_K_per_cm3": 3e+21, "conduction_bottom_at": "zone-boundary point k = (0, 0, 0.5)", "distance_to_the_next_conduction_band_eV": 0.03, "hole_mass_mₑ": 3.1, "hole_masses_by_direction_mₑ": {"at 3° from [1−10]": 1.1, "at 11° from [110]": 15, "normal to the ab plane": "over 50"}, "hole_density_of_states_mass_mₑ": 4.9, "effective_density_of_valence_states_at_300_K_per_cm3": 2.7e+20, "valence_top_at": "Γ", "distance_to_the_next_valence_band_eV": 0.08}, "ground_state": {"method": "r²SCAN+rVV10", "program": "dft", "energy_above_hull_meV_per_atom": 216, "magnetic_order": "none"}, "notes_on_the_results": {"notes": ["The conduction band comes within 0.02 eV of its bottom at Γ too.", "Electrons, whose edge lies at the zone-boundary point k = (0, 0, 0.5): 2700 mₑ at 11° from the normal to the bc plane, 3600 at 6° from b and 93000 normal to the ab plane, with a harmonic mean of 4600. Their band comes within 0.02 eV of that edge at Γ, where the gap counts as direct. Their density-of-states mass, with all bands and valleys, is 24.1 mₑ. At the edge's own wavevector, the next band lies 0.03 eV higher. Among the states within 0.1 eV of the edge, that vertical distance is no smaller.", "Holes, whose edge lies at Γ: 1.12 mₑ at 3° from [1−10], 15.4 at 11° from [110] and 470 normal to the ab plane, with a harmonic mean of 3.13. Their density-of-states mass, with all bands and valleys, is 4.90 mₑ. At the edge's own wavevector, the next band lies 0.17 eV lower. Among the states within 0.1 eV of the edge, that vertical distance falls to about 0.08 eV.", "The remaining notes are on the crystal's structure and ground state.", "In our tests on crystals of molecules, so narrow a gap in r²SCAN+rVV10 was typically 25 to 40% narrower than HSE06's, which may itself be too narrow."], "on_the_method": {"known_error": "We have no test on crystals of molecules or on bands as narrow as its electrons' and holes', whose masses depend strongly on the functional, and whose real carriers often hop as small polarons."}}, "run_times": {"this_property": ["r²SCAN+rVV10 single point with band energies, 6 runs (77 atoms, 18 k-points): from 19 s (bands at 42 k-points) to 4.1 min (bands at 320 k-points) on 16 vCPUs, summing to 11 min.", "BoltzTraP2, band interpolation and Boltzmann transport (77 atoms, 8 bands, 573 irreducible k-points): 5 s on 4 vCPUs (Intel Xeon).", "Together these used 2.9 vCPU-hours."]}}